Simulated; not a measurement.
{"formula": "Ce2WN4", "space_group": "I4/mmm", "property": "relaxed structure and formation energy", "method": {"name": "r²SCAN", "program": "dft", "known_error": "On compounds other than oxides and halides in our tests, it missed measured formation enthalpies by 0.06 eV per atom and volumes by 1.6% on average. Its competing phases and elements may have used any of our builds. Put on one zero, their energies agreed within 0.13 meV per atom in nine of ten, but about one magnetic run in fifty ended in another state."}, "notes": ["A learned potential took the relaxation's first steps, and DFT finished it. No distortion of lower symmetry was looked for, except any that an order of spins or orbitals brings, so the crystal may be unstable against one.", "The values with spin–orbit coupling rest on a further run, with no atom moved and the spins started along c. All the others leave it out.", "The hull is built from a list of measured and predicted phases of these elements, in the same method. Most of those were relaxed by a learned potential and then loosely by DFT, which in a few left the potential's cell as it was.", "In our tests the cohesive energies of 22 transition metals missed by 0.4 eV per atom on average, and a compound carries its elements' errors in proportion.", "The states at the Fermi level are averaged over about 0.1 eV.", "A label such as N1 counts that element's sites, in the structure's order.", "The formation energy is relative to fcc Ce, bcc W and N₂ molecules.", "Our list of phases has no other structure of this formula, so none was compared.", "r²SCAN leaves the 4f electron of trivalent Ce at the Fermi level, which can make an insulator a metal. A partly filled 4f shell has several states in r²SCAN, and a calculation can end in one that is up to 0.1 eV per atom above the lowest.", "r²SCAN can give a metal moments that are too large, or that the real one lacks, and can choose the wrong order.", "The moment on Ce is the spin alone, without the orbital moment, which opposes the spin and is usually larger."], "values": {"formation_energy_eV_per_atom": -1.364, "energy_above_hull_meV_per_atom": 2, "cohesive_energy_eV_per_atom": 6.37, "band_gap_eV": 0.0, "states_at_fermi_level_per_eV_per_atom": 0.54, "unenhanced_sommerfeld_coefficient_mJ_per_K2_per_mol_of_atoms": 1.28, "density_g_per_cm3": 9.01, "volume_Å3_per_atom": 13.7, "magnetic_order": "antiferromagnetic", "kind_of_order_is_decided_in_this_method": true, "net_moment_μB_per_formula_unit": 0.0, "formation_energy_with_spin_orbit_eV_per_atom": -1.359, "band_gap_with_spin_orbit_eV": 0.0, "states_at_fermi_level_with_spin_orbit_per_eV_per_atom": 0.49, "dimensions_of_bonding": 3, "is_polar": false, "nearest_neighbours_Å": {"W–N": 1.97, "Ce–N": 2.27}, "neighbours": {"Ce": "9 N (1 at 2.27, 4 at 2.67 and 4 at 2.80 Å), 4 W at 3.32 Å and 9 Ce (1 at 3.59, 4 at 3.80 and 4 at 3.94 Å)", "W": "6 N (4 at 1.97 and 2 at 2.11 Å) and 8 Ce at 3.32 Å [WN₆ octahedron]", "N1": "2 W at 1.97 Å (180° apart) and 4 Ce at 2.67 Å", "N2": "1 W at 2.11 Å and 5 Ce (1 at 2.27 and 4 at 2.80 Å)"}, "shortest_distances_of_other_pairs_Å": {"W–W": 3.94}, "lowest_mixture_of_other_formulas": [{"formula": "Ce3W2N6", "space_group": "I4/mmm", "share_of_atoms": 0.524, "formation_energy_eV_per_atom": -1.311, "structure_is_from": "Alexandria"}, {"formula": "Ce3WN6", "space_group": "Cmc2_1", "share_of_atoms": 0.476, "formation_energy_eV_per_atom": -1.426, "structure_is_from": "Alexandria"}], "energy_above_that_mixture_meV_per_atom": 2}, "structure": {"cell": {"a": 3.942, "c": 12.341}, "sites": [["Ce", "4e", 0, 0, 0.3544], ["W", "2a", 0, 0, 0], ["N", "4c", 0, 0.5, 0], ["N", "4e", 0, 0, 0.1707]], "relaxed_in": "r²SCAN", "before_relaxation": {"source": "a calculated one from the Alexandria database", "space_group": "I4/mmm", "cell": {"a": 3.956, "c": 12.247}, "sites": [["Ce", "4e", 0, 0, 0.3546], ["W", "2a", 0, 0, 0], ["N", "4c", 0, 0.5, 0], ["N", "4e", 0, 0, 0.1744]]}}, "notes_on_the_results": {"notes": ["Through its 9 N, Ce shares faces with 5 Ce and 4 W, edges with 4 Ce, and corners with 8 Ce and 1 W. Through its 6 N, W shares faces with 8 Ce, and corners with 2 Ce and 4 W (W–N–W 180°).", "The relaxed crystal is itself among the listed phases, one from Alexandria."]}, "run_times": {"relaxation_and_ground_state": ["The learned potential PET-MAD, first guess at the structure, which DFT may not use (7 atoms): 12 s on 4 vCPUs (Intel Xeon).", "r²SCAN single point, 20 runs: from 5 s (7 atoms, 400 k-points, light settings) to 7.2 min (14 atoms, 512 k-points, spin-polarised) on 4 vCPUs, summing to 14 min.", "r²SCAN relaxation, 4 runs: from 14 s (7 atoms, 400 k-points, 7 steps) to 68 s (14 atoms, 200 k-points, spin-polarised, 6 steps) on 4 vCPUs (Intel Xeon), summing to 2.9 min.", "r²SCAN single point with band energies (14 atoms, 512 k-points, bands at 207 k-points, spin-polarised): 6 s on one H100 GPU.", "r²SCAN single point with density of states (14 atoms, 162 k-points, 1,296-point k-mesh for the density of states, spin-polarised): 47 s on 4 vCPUs (AMD EPYC 9R45).", "r²SCAN+SOC single point with density of states (14 atoms, 162 k-points, 1,296-point k-mesh for the density of states): 45 s on 16 vCPUs (AMD EPYC).", "Together these used 84 vCPU-minutes and 6 s of an H100."]}}